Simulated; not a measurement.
{"formula": "ErNiGe", "space_group": "Pnma", "property": "optical response and colour of a metal", "method": {"name": "r²SCAN", "program": "our DFT code", "known_error": "In our tests on 21 metals, its reflectance near 633 nm missed the measured one by 4 percentage points in the median, but by 19 to 28 in copper, TiN and AuAl₂, and in an earlier test by 38 in VN."}, "notes": ["The spectrum is that of independent particles, without local fields or spin–orbit coupling. The free electrons' damping isn't calculated, but taken as 0.1 eV. The transitions between bands are smeared by 0.1 eV, and their lifetimes, which would smooth peaks and dips, are left out.", "A reflectance is a flat surface's at normal incidence, and the colour is that of its mirror reflection in daylight. They and ε are means over polarisations. The film is free-standing and has that mean ε, and the sunlight is AM1.5G. The sphere is far smaller than the wavelength, and a value for a range is a mean over photon energy.", "The 4f electrons of Er are held in the core, so every transition from or to them is missing.", "The lowest plasmon is taken as the first energy at which ε₁ rises through zero with an ε₂ under 2, or under 5 if that zero is sharp. The strongest peak of energy loss can lie far higher. Over 8 eV ε₁ often grazes zero, so the plasmon can be many eV wide, and another zero could have counted. Its energy hasn't been tested against measurement.", "The remaining notes are on the crystal's structure and ground state.", "Er is calculated as trivalent, with its 4f electrons held in the core, so their moment and levels are left out. Its PAW file is pslibrary's, regenerated with an added f projector that was set by agreement with VASP."], "caution": "The crystal's structure or ground state is in some doubt; see the notes after the results.", "values": {"unscreened_plasma_energy_of_free_electrons_eV": 3.69, "least_unscreened_plasma_energy_over_polarisations_eV": 3.26, "polarisation_of_plasmon_and_onset": "along b", "lowest_plasmon_eV": 16.31, "interband_onset_eV": null, "reflectance_percent": {"450 nm": 40, "550 nm": 44, "633 nm": 48, "650 nm": 49}, "permittivity_at_633_nm": {"ε1": 2.6, "ε2": 16}, "interband_ε2": {"0.5 eV": 38, "0.75 eV": 18, "1 eV": 13, "1.25 eV": 17, "1.5 eV": 17, "2 eV": 15, "3 eV": 12, "5 eV": 9.2}, "colour_CIELAB": {"L*": 73, "a*": 2, "b*": 5, "C*": 5}, "sunlight_absorbed_by_an_opaque_piece_percent": 51, "daylight_through_a_10_nm_film_percent": 32, "width_of_hyperbolic_range_eV": 0.0, "absorption_of_a_small_sphere_in_water_um2_per_um3": {"400 to 700 nm": 16, "700 to 1350 nm": 7.2}, "mean_interband_ε2_from_800_to_2500_nm": 18}, "structure": {"cell": {"a": 6.819, "b": 4.176, "c": 7.194}, "sites": [["Er", "4c", 0.0078, 0.25, 0.2075], ["Ni", "4c", 0.3085, 0.25, 0.9191], ["Ge", "4c", 0.1985, 0.25, 0.5893]], "relaxed_in": "r²SCAN", "starting_structure": "a calculated one from the Materials Project"}, "ground_state": {"method": "r²SCAN", "program": "our DFT code", "energy_above_hull_meV_per_atom": 0, "magnetic_order_without_4f_moments": "none"}, "notes_on_the_results": {"notes": ["The free electrons' plasma energy is 3.69 eV (3.3 along a, 4.4 along b and 3.3 along c). The plasmon is given for light polarised along b, where the crystal conducts best. That polarisation's ε₁ first rises through zero at 1.27 eV, but with an ε₂ of 11 that is too damped to count as a plasmon. The lowest zero that is sharp, or has little loss, is the plasmon at 16.31 eV.", "Up to 8 eV, the mean ε₂ of the transitions between bands has a local peak of 18 at 1.4 eV. For light polarised along b, the ε₂ of the transitions between bands is already over 1 at 0.3 eV, the lowest energy that is looked at, so no onset is given. A clear window, in which it stays under 1 just above the plasmon, is looked for only where the plasmon lies under 5 eV.", "At 633 nm, by axis, ε is −3.2 + 17i along a, 3.5 + 12i along b and 7.5 + 19i along c. Depending on the polarisation, it reflects 55% along a, 41% along b and 49% along c, a contrast of 13 points by the unrounded values.", "The absorption of a small sphere of it in water has no strong, clear peak between 0.5 and 5 eV, but rises to 50 μm² per μm³ by 5 eV. The sphere's plasmon needs ε₁ near −3.5 and a small ε₂.", "From 4.67 eV to 6.11 eV, ε₁ is negative for one polarisation and positive for another, and that is the widest of several such stretches. But to count as hyperbolic it has to be larger in size than ε₂ in both, and no such range is 0.05 eV wide. Within that stretch it comes nearest at 5.13 eV, where ε is −0.85 + 8.3i along a, 0.95 + 9.3i along b and 0.26 + 8.8i along c.", "The remaining notes are on the crystal's structure and ground state.", "Learned potentials relaxed some other structures of this formula and put them higher, and DFT didn't calculate them, so one may still be lower."]}, "run_times": {"this_property": ["Our DFT code, r²SCAN single point with independent-particle optics (12 atoms, 300 k-points, 101 empty bands): 55 min on 4 vCPUs (AMD EPYC)."]}}